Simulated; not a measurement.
{"formula": "LiNbO2", "space_group": "P6_3/mmc", "property": "point defect", "of": {"defect": "F on O's site"}, "method": {"name": "HSE06 supercell at one k-point, with the atoms held where r²SCAN left them after a search in PBEsol, and corrected for its size", "program": "VASP 6.6.1, with our DFT code for the band gap and the permittivities, and pydefect 0.10.1 for the correction", "known_error": "Twenty donors' levels were 0.13 eV from measured ones on average, but the eight deeper than 0.1 eV were 0.3 off and the worst 1.2."}, "notes": ["Charges from +1 to −3 were calculated, in a supercell of 96 atoms whose images lie 10.1 Å apart. There, at one mean-value k-point, away from Γ, VASP relaxed 16 defect structures with PBEsol, and then, with r²SCAN, the best at each charge that the defect held. A relaxation stops, often at its first step in the second functional, once it is predicted to gain under 4 meV more in the first or 8 meV in the second, and that gain is counted. One that runs out of steps may have up to 50 meV left. The size correction (after Kumagai and Oba) uses a static permittivity of 8.8 to 17.8 by axis.", "The study in r²SCAN has these doubts. A charge more negative than −1 would be unusual for this defect, and isn't counted. Its last electrons may be trapped on the host's atoms beside it. Whether a charge more negative than −1 is stable isn't known, since that turns on an energy that this method can't give. The hybrid ran only on its structures, so a level beside a charge of −2 isn't settled here either.", "Only the nearest neighbours are listed, so longer bonds may be left out.", "In such a compound of Nb, HSE06's gap may be too wide as well as too narrow, and the levels' depths err with it.", "The remaining notes are on the crystal's structure and ground state.", "The gap in r²SCAN is typically 20 to 30% too narrow, by our tests."], "caution": "Some of these results are doubtful; see the notes after them.", "values": {"host_band_gap_eV": 2.4, "stable_charges": [1, 0, -1], "further_charges_may_be_stable": true, "transition_levels": [{"charges": "+1/0", "above_valence_band_eV": 1.37, "below_conduction_band_eV": 1.03}, {"charges": "0/-1", "above_valence_band_eV": 1.63, "below_conduction_band_eV": 0.78}]}, "structure": {"cell": {"a": 2.903, "c": 10.436}, "sites": [["Li", "2a", 0, 0, 0], ["Nb", "2c", "1/3", "2/3", 0.25], ["O", "4f", "1/3", "2/3", 0.6232]], "relaxed_in": "r²SCAN", "starting_structure": "a measured one from the Crystallography Open Database"}, "ground_state": {"method": "r²SCAN", "program": "our DFT code", "energy_above_hull_meV_per_atom": 0, "magnetic_order": "none"}, "notes_on_the_results": {"notes": ["VASP then ran HSE06 on five of the defect's structures and on the perfect cell, with the atoms held. Those are the states that were stable in r²SCAN or might become so, and the hybrid hasn't tested any other charge. The valence-band top is the perfect cell's highest level, moved by r²SCAN's step from its k-point to the true top, and the gap of 2.4 eV is HSE06's by our DFT code.", "As the Fermi level rises through the gap, the defect's charge seems to go from +1 to 0, then −1, then −2. (+1/0) lies 1.37 eV above the valence-band top and 1.03 eV below the conduction-band bottom. (0/−1) lies 1.63 eV above the valence-band top and 0.78 eV below the conduction-band bottom. (−1/−2) isn't settled, and came out 2.22 eV above the valence-band top and 0.19 eV below the conduction-band bottom.", "Counting from the valence-band top, the study from r²SCAN's energies, in the same gap, has (+1/0) at 1.29 eV; (0/−1) at 1.50 eV; (−1/−2) at 2.12 eV. Not all of that study's levels are settled.", "At a charge of +1, it has 3 Li at 2.15 Å and 3 Nb at 2.28 Å, where O had 3 Li at 2.11 Å and 3 Nb at 2.14 Å. At a charge of 0, with one unpaired electron and 57% of the atoms' spin on one Nb, it has 3 Li at 1.86 to 2.10 Å and 2 Nb at 2.32 Å, where O had 3 Li at 2.11 Å and 3 Nb at 2.14 Å, and lies 0.4 Å off the site. At a charge of −1, it has 3 Li at 1.81 to 2.00 Å, where O had 3 Li at 2.11 Å and 3 Nb at 2.14 Å, and lies 0.7 Å off the site. At a charge of −2, with one unpaired electron and 70% of the atoms' spin on two Nb, it has 3 Li at 1.80 to 1.96 Å, where O had 3 Li at 2.11 Å and 3 Nb at 2.14 Å, and lies 0.7 Å off the site.", "That near the conduction-band bottom, and at so high a charge, (−1/−2) may not lie in the gap at all, given the error of the correction for the cell's size."]}, "run_times": {"this_property": ["Our DFT code, r²SCAN single point (8 atoms, 192 k-points): 3 s on 4 vCPUs (Intel Xeon).", "Our DFT code, HSE06 single point with band energies (8 atoms, 192 k-points, bands at 2 k-points): 14 s on 16 vCPUs (AMD EPYC).", "Our DFT code, r²SCAN single point with band energies (8 atoms, 300 k-points, bands at 4 k-points): 3 s on 4 vCPUs (Intel Xeon).", "Our DFT code, r²SCAN DFPT Γ-point phonons, permittivity and Born charges with their ground state (8 atoms, 243 k-points, 400-point k-mesh for the field's response in a reduced basis): 27 s on 16 vCPUs (AMD EPYC).", "pydefect, finite-size charge corrections, 21 runs: 2 to 3 s each on 4 vCPUs (Intel Xeon), summing to 43 s.", "Its runs, timed or not, include those on the perfect crystal, and the semilocal search for the defect's structures."]}}